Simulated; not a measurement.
{"formula": "Nb2NiRuSn2", "space_group": "I-42d", "property": "Bader charges", "method": {"name": "r²SCAN, with Bader's analysis of the density", "program": "our DFT code", "known_error": "In our tests on over 100 crystals, our DFT code's and VASP's mean charges of an element differed by 0.01 e in the median, and by about 0.3 e at most, in perchlorates, where our DFT code's match a calculation with all the electrons."}, "notes": ["A Bader charge is not an oxidation state: in a salt it's usually smaller, and in an alloy it also counts how the atoms share the space.", "Our own script averages the atoms' charges, and gives any maximum of the density on a bond between two like atoms of a non-metal or metalloid to those atoms.", "The values leave out spin–orbit coupling.", "The remaining notes are on the crystal's structure and ground state.", "In an intermetallic compound, boride, carbide or silicide of a transition metal, the gap in r²SCAN can be too wide as well as too narrow."], "values": {"mean_charges_e": {"Nb": 1.19, "Ni": -1.01, "Ru": -1.31, "Sn": -0.03}, "mean_basin_volumes_Å3": {"Nb": 15.9, "Ni": 16.2, "Ru": 21.0, "Sn": 21.7}}, "structure": {"cell": {"a": 6.085, "c": 12.134}, "sites": [["Nb", "8d", 0.2532, 0.25, 0.125], ["Ni", "4a", 0, 0, 0], ["Ru", "4b", 0, 0, 0.5], ["Sn", "8d", 0.7626, 0.25, 0.125]], "relaxed_in": "r²SCAN", "starting_structure": "a calculated one from the Open Quantum Materials Database"}, "ground_state": {"method": "r²SCAN", "program": "our DFT code", "energy_above_hull_meV_per_atom": 0, "magnetic_order": "none"}, "run_times": {"this_property": ["Our DFT code, r²SCAN single point with Bader charges (12 atoms, 200 k-points): 54 s on 4 vCPUs (AMD EPYC)."]}}